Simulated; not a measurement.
{"formula": "YAgSb2", "space_group": "P4/nmm", "property": "phonon-limited electrical resistivity", "method": {"name": "Harmonic phonons and their coupling to the electrons by linear response in r²SCAN, without spin–orbit coupling, and then the Boltzmann equation, whose result our own script scales to the converged plasma energy", "program": "dft", "known_error": "In our tests it gave 0.35 to 1.6 times the measured resistivities of 37 compounds, and typically 0.85 times."}, "notes": ["The mesh of phonons stands for a supercell 12 Å wide. The electrons' smearing of 0.4 eV, with which the phonons were calculated, can hide a weak charge-density wave. For the sums over the Fermi surface, the phonons and their coupling were interpolated onto a much denser mesh.", "The resistivity that is given without an axis is the inverse of the conductivity's mean over directions, the mean free path is a mean too, and the plasma energy a root mean square.", "In our tests on 20 superconductors, λ in r²SCAN was typically 1.5 times the value inferred from experiment."], "caution": "Some of these results are doubtful; see the notes after them.", "structure": {"origin_choice": 2, "cell": {"a": 4.289, "c": 10.705}, "sites": [["Y", "2c", 0.25, 0.25, 0.2675], ["Ag", "2a", 0.75, 0.25, 0], ["Sb", "2b", 0.75, 0.25, 0.5], ["Sb", "2c", 0.25, 0.25, 0.8197]], "relaxed_in": "r²SCAN", "starting_structure": "a calculated one from the Materials Project"}, "values": {"resistivity_300K_microohm_cm": 24, "resistivity_by_axis_300K_microohm_cm": {"a": 18, "c": 100}, "resistivity_rise_300K_percent_per_K": 0.35, "resistivity_77K_microohm_cm": 4.5, "resistivity_of_8nm_wire_along_best_of_three_axes_300K_microohm_cm": 43, "current_weighted_mean_free_path_300K_nm": 10, "drude_lifetime_300K_fs": 9.5, "electronic_thermal_conductivity_by_wiedemann_franz_300K_W_per_m_K": 30, "plasma_energy_eV": 4.6, "plasma_energy_by_axis_eV": {"a": 5.5, "c": 2.0}, "root_mean_square_fermi_speed_1e6_m_per_s": 0.81, "states_of_both_spins_at_fermi_level_per_eV_per_atom": 0.31, "electron_phonon_coupling_lambda": 0.34, "transport_electron_phonon_coupling": 0.47, "phonon_energy_below_which_half_of_the_transport_coupling_lies_meV": 14, "phonon_energy_below_which_half_of_the_resistivity_at_77K_lies_meV": 14}, "ground_state": {"method": "r²SCAN", "program": "dft", "energy_above_hull_meV_per_atom": 0, "magnetic_order": "none"}, "notes_on_the_results": {"notes": ["The density of states is averaged over much less than 0.1 eV, and a mean over that range differs from it.", "In μΩ cm, the resistivity is 1207 times the transport coupling, λ_tr, over the square of the plasma energy in eV, times 0.98 for how fully 300 K excites the phonons, and times 0.94 for the rest: the current favours the states that scatter least, and the bands change within kT of the Fermi level. The rise with temperature and the value at 77 K are by Ziman's formula, which at 77 K lay 10 to 80% above the full Boltzmann equation in our tests.", "The wire is a square one along a, the best of three directions at right angles, whose walls scatter every electron diffusely. Wires in other directions may differ: in our two tests on cubic metals, they gave up to 7% more in NiAl, and about twice as much in ReO₃.", "The mean free path isn't scaled to the converged plasma energy, and its convergence with the mesh for the Fermi surface wasn't checked. With an eighth of the points on the mesh for the Fermi surface, the resistivity comes out 6% lower, and changes by up to 10% along single directions, and the wire's differs by 3%. That is usually mostly the coarser mesh's own error, and no error bar. The full mesh's density of states is within 3% of the converged one. There were 2 runs, in which the phonons' mesh, the k-points and the Fermi surface's mesh stood for supercells of the following widths. At 12, 36 and 97 Å, the Fermi surface wasn't well resolved, and λ was 0.32. The run at 12, 36 and 146 Å gave this result. The phonons' own mesh wasn't refined. At q = (0, 0, 0.5), q = (0.5, 0, 0.5) and q = (0.5, 0.5, 0.5) in the reciprocal axes of the cell that is given, where a distortion would double the primitive cell, the phonons are merely interpolated, so an instability there could be missed."]}, "run_times": {"this_property": ["r²SCAN single point, 2 runs (8 atoms): 7 s (64 k-points) and 10 s (432 k-points) on 4 vCPUs (AMD EPYC).", "r²SCAN relaxation (8 atoms, 196 k-points, 2 steps): 9 s on 4 vCPUs (AMD EPYC).", "r²SCAN DFPT electron–phonon coupling with its ground state, Boltzmann resistivity and Eliashberg equations, 2 runs (8 atoms, 216 k-points, 8-point q-mesh): 12 min (13,824-point fine k- and q-mesh) and 16 min (4,096-point fine k- and q-mesh) on 60 vCPUs (AMD EPYC).", "Together these used 28 vCPU-hours."]}}